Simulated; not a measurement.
{"formula": "Fe2PtCl8", "space_group": "C2/m", "property": "Bader charges", "method": {"name": "r²SCAN+U+rVV10 (U = 2.5 eV on Fe), with Bader's analysis of the density", "program": "our DFT code", "known_error": "In our tests on over 100 crystals, our DFT code's and VASP's mean charges of an element differed by 0.01 e in the median, and by about 0.3 e at most, in perchlorates, where our DFT code's match a calculation with all the electrons."}, "notes": ["Sites are numbered by element in the order of the structure's list, and are given only where an element's atoms differ by 0.05 e or more.", "A Bader charge is not an oxidation state: in a salt it's usually smaller, and in an alloy it also counts how the atoms share the space.", "Our own script averages the atoms' charges, and gives any maximum of the density on a bond between two like atoms of a non-metal or metalloid to those atoms.", "The values leave out spin–orbit coupling.", "The remaining notes are on the crystal's structure and ground state.", "In our tests on five chlorides and bromides, the gap in r²SCAN with a U was up to 1.5 eV too narrow.", "With spin–orbit coupling a gap in r²SCAN+U+rVV10 is usually too narrow, so it needn't be nearer the real one than the gap without.", "r²SCAN+U+rVV10 can choose the wrong magnetic order, or give one to a crystal that really has none."], "values": {"mean_charges_e": {"Fe": 1.59, "Pt": 0.64, "Cl": -0.48}, "charges_of_unlike_sites_e": {"Cl1": -0.56, "Cl2": -0.52, "Cl3": -0.42}, "mean_basin_volumes_Å3": {"Fe": 10.9, "Pt": 21.8, "Cl": 30.0}}, "structure": {"cell": {"a": 12.664, "b": 6.719, "c": 6.808, "beta": 92.22}, "sites": [["Fe", "4i", 0.1745, 0, 0.3149], ["Pt", "2a", 0, 0, 0], ["Cl", "4i", 0.2122, 0, 0.6273], ["Cl", "4i", 0.3059, 0, 0.1261], ["Cl", "8j", 0.0484, 0.2382, 0.231]], "relaxed_in": "r²SCAN+U+rVV10 (U = 2.5 eV on Fe)", "starting_structure": "a calculated one from the Alexandria database"}, "ground_state": {"method": "r²SCAN+U+rVV10", "program": "our DFT code", "energy_above_hull_meV_per_atom": 134, "magnetic_order": "antiferromagnetic"}, "run_times": {"this_property": ["Our DFT code, r²SCAN+U+rVV10 single point with Bader charges (22 atoms, 72 k-points, spin-polarised): 56 s on 16 vCPUs (Intel Xeon)."]}}